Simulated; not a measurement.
{"formula": "Ga8SbAs7", "space_group": "F-43m", "property": "lattice thermal conductivity", "of": {"temperature_K": 600}, "method": {"name": "the phonons' Boltzmann equation with three-phonon, four-phonon and isotope scattering, and wave-like tunnelling between branches, on forces from r²SCAN", "program": "The DFT code, phono3py 4.13 and FourPhonon 1.3, with our own scripts for the force constants", "known_error": "In our test of r²SCAN near 300 K on 44 crystals that are bonded in three dimensions, it lay typically 13% above single crystals' measured values and 50% above polycrystals', and one in ten was off by a factor of 2."}, "notes": ["The conductivity is the ordered model's. Scattering by disorder is left out, so the disordered alloy's may be several times lower, above all where it mixes unlike masses.", "The conductivity is a mean over directions, for the perfect lattice as it is at 0 K, whether or not that survives to this temperature.", "The force constants were fitted to the forces in 54 randomly displaced supercells, with Born charges found by perturbation theory with r²SCAN.", "The strongest bonds set the cubic forces' share, which says little of a loosely held atom.", "The carriers' medians are weighted by the heat that each mode carries, and that of the free path needn't be the product of the other two. These medians follow whichever modes still carry the heat, so more scattering can raise them.", "Branches are counted from the lowest at each wavevector.", "The phonons' mesh has 343 wavevectors, and a listed mode's share of the heat is that of all its equivalent wavevectors together. The modes nearest Γ also stand for the longer waves that the mesh misses, so their shares, and those of the lowest frequencies, depend on the mesh. The four-phonon rates are sampled at random, so the lifetime and share of a mode that is scattered mostly that way can be far off.", "Tunnelling between branches is in the conductivity, and is left out of the shares of the heat and of the medians. Tunnelling isn't calculated again for any figure in grains, with one isotope or without four-phonon scattering.", "The grains' walls are taken to scatter every phonon.", "This cell is nearly made up of copies of a smaller one, whose branches it folds together, so tunnelling's share isn't settled. In our test, on structures that a learned potential relaxed and with its forces, practically pure MgO, Si and AlN in cells of 16 to 64 atoms got 11 to 25% less conductivity than in their own cells, and up to 22% of it counted as tunnelling, against under 1%.", "Wavevectors q are in the reciprocal axes of the conventional cell.", "The values leave out spin–orbit coupling.", "The remaining notes are on the crystal's structure and ground state.", "With spin–orbit coupling a gap in r²SCAN is usually too narrow, so it needn't be nearer the real one than the gap without."], "caution": "The crystal's structure or ground state is in some doubt; see the notes after the results.", "structure": {"cell": {"a": 11.455}, "sites": [["Ga", "16e", 0.1295, 0.1295, 0.1295], ["Ga", "16e", 0.6247, 0.6247, 0.6247], ["Sb", "4a", 0, 0, 0], ["As", "4b", 0.5, 0.5, 0.5], ["As", "24g", 0.0001, 0.25, 0.25]], "relaxed_in": "r²SCAN", "starting_structure": "an ordered model of a disordered alloy, made by putting other elements into a structure from the Materials Project or the Crystallography Open Database and relaxing it with the learned potential PET-OMat"}, "values": {"conductivity_W_per_m_K": 13, "isotopically_pure_conductivity_W_per_m_K": 13, "conductivity_in_100_nm_grains_W_per_m_K": 6.6, "lattice_thermal_diffusivity_mm2_per_s": 7.3, "isochoric_heat_capacity_MJ_per_m3_K": 1.73, "heat_carriers": {"median_free_path_nm": 110, "median_speed_km_per_s": 2.5, "median_lifetime_ps": 37, "percent_of_heat_capacity_that_carries_half_the_heat": 1.4}, "frequency_below_which_heat_is_carried_cm-1": {"50%": 50, "90%": 114}, "percent_of_heat_by_frequency_cm-1": {"0 to 20": 7, "20 to 40": 31, "40 to 60": 21, "60 to 80": 14, "80 to 100": 11, "100 to 120": 6, "120 to 140": 3, "140 to 160": 2, "over 160": 4}, "percent_of_heat_by_branch": {"1": 24, "2": 18, "3": 20, "4": 3, "5": 3, "6": 1, "7 to 48": 30}, "modes_that_carry_the_most_heat": [{"branch": 3, "at": "q = (2/7, 0, 0)", "equivalent_wavevectors": 6, "frequency_cm-1": 38, "speed_km_per_s": 4.5, "lifetime_ps": 130, "percent_of_heat": 7.2}, {"branch": 3, "at": "q = (1/7, 1/7, 1/7)", "equivalent_wavevectors": 8, "frequency_cm-1": 38, "speed_km_per_s": 5.2, "lifetime_ps": 66, "percent_of_heat": 6.7}, {"branch": 1, "at": "q = (3/7, 1/7, 1/7)", "equivalent_wavevectors": 24, "frequency_cm-1": 38, "speed_km_per_s": 2.8, "lifetime_ps": 67, "percent_of_heat": 4.4}, {"branch": 1, "at": "q = (1/7, 1/7, 1/7)", "equivalent_wavevectors": 8, "frequency_cm-1": 19, "speed_km_per_s": 2.5, "lifetime_ps": 160, "percent_of_heat": 3.7}, {"branch": 2, "at": "q = (1/7, 1/7, 1/7)", "equivalent_wavevectors": 8, "frequency_cm-1": 19, "speed_km_per_s": 2.5, "lifetime_ps": 160, "percent_of_heat": 3.7}, {"branch": 1, "at": "q = (2/7, 2/7, 0)", "equivalent_wavevectors": 12, "frequency_cm-1": 27, "speed_km_per_s": 2.2, "lifetime_ps": 160, "percent_of_heat": 3.4}, {"branch": 3, "at": "q = (2/7, 2/7, 0)", "equivalent_wavevectors": 12, "frequency_cm-1": 57, "speed_km_per_s": 4.4, "lifetime_ps": 37, "percent_of_heat": 3.2}, {"branch": 5, "at": "q = (3/7, 1/7, 1/7)", "equivalent_wavevectors": 24, "frequency_cm-1": 65, "speed_km_per_s": 3.9, "lifetime_ps": 21, "percent_of_heat": 2.6}], "heat_capacity_weighted_anharmonic_linewidth_percent_of_frequency": 1.2, "cubic_forces_at_classical_thermal_displacements_percent_of_harmonic": 22, "four_phonon_percent_of_heat_carrying_phonons_scattering": 17, "tunnelling_percent_of_conductivity": null}, "ground_state": {"method": "r²SCAN", "program": "dft", "energy_above_hull_meV_per_atom": 18, "magnetic_order": "none"}, "notes_on_the_results": {"notes": ["The conductivity would be 21% higher without four-phonon scattering, and 1% lower in the relaxation-time approximation.", "Our own correction for the longest sound waves, which phono3py's mesh samples poorly, gives 13% of the conductivity.", "A separate calculation of its harmonic spectrum, by frozen waves, found no imaginary mode at its own wavevectors.", "The remaining notes are on the crystal's structure and ground state.", "Without spin–orbit coupling, a narrow gap in r²SCAN of a compound of Sb, Te, Hg or Tl can be too wide as well as too narrow."]}, "run_times": {"this_property": ["Drawing of randomly displaced supercells: 1 s on 4 vCPUs (Intel Xeon).", "r²SCAN single point, 6 runs (48 atoms, 4 k-points): 22 to 27 s each on 4 vCPUs (AMD EPYC), summing to 2.5 min.", "r²SCAN single point, 52 runs: from 11 s (64 atoms, 4 k-points) to 55 s (80 atoms, 12 k-points) on 16 vCPUs, summing to 20 min.", "r²SCAN DFPT permittivity and Born charges with their ground state (16 atoms, 5×5×5 k-mesh, 5×5×5 k-mesh for the density and further k-points of its own for the field's response): 69 s on 16 vCPUs (AMD EPYC).", "phono3py and FourPhonon, phonon Boltzmann transport with three-phonon scattering and randomly sampled four-phonon processes, after a fit of force constants to given forces (16 atoms, 343 three-phonon q-points): 50 s on 16 vCPUs (Intel Xeon).", "Together these used 5.9 vCPU-hours."]}}